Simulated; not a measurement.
{"formula": "K2PbHgF8", "space_group": "P2/m", "property": "electric field gradients and quadrupole couplings", "method": {"name": "r²SCAN", "program": "dft", "known_error": "These runs use's own PAW data, which differ from the ground state's."}, "notes": ["The gradients are for atoms at rest. Vzz is the tensor's principal value of largest size. A coupling is the size of eQVzz/h, for the isotope's tabulated quadrupole moment Q (Stone, IAEA, INDC(NDS)-0833, 2021). A site's number counts its element's sites in the structure's order.", "Spin–orbit coupling is left out, which can move the gradients at and beside Pb and Hg. In our tests it moved some heavy elements' by next to nothing, and Bi's in Bi₂Se₃ by over half.", "We haven't compared a gradient at Pb and Hg with measurement, so the known error doesn't cover it.", "The remaining notes are on the crystal's structure and ground state.", "The gap of a halide in r²SCAN is typically 25 to 35% too narrow, by our tests."], "caution": "Some of these results are doubtful; see the notes after them.", "values": {"sites": {"K": {"Vzz_1e21_V_per_m2": 1.49, "asymmetry": 0.95, "isotope": "39K", "quadrupole_coupling_size_MHz": 2.18, "highest_NQR_line_MHz": 1.24}, "Pb": {"Vzz_1e21_V_per_m2": 26.0, "asymmetry": 0.3}, "Hg": {"Vzz_1e21_V_per_m2": -46.4, "asymmetry": 0.46, "Vzz_axis": "towards a neighbouring F", "isotope": "201Hg", "quadrupole_coupling_size_MHz": 434, "highest_NQR_line_MHz": 224}, "F1": {"Vzz_1e21_V_per_m2": 14.2, "asymmetry": 0.04}, "F2": {"Vzz_1e21_V_per_m2": 17.3, "asymmetry": 0.05}, "F3": {"Vzz_1e21_V_per_m2": 12.9, "asymmetry": 0.18}}}, "structure": {"cell": {"a": 4.442, "b": 7.923, "c": 5.946, "beta": 97.37}, "sites": [["K", "2i", 0, 0.2437, 0], ["Pb", "1g", 0.5, 0, 0.5], ["Hg", "1h", 0.5, 0.5, 0.5], ["F", "2m", 0.0841, 0, 0.298], ["F", "2n", 0.1224, 0.5, 0.2762], ["F", "4o", 0.4242, 0.2018, 0.7166]], "relaxed_in": "r²SCAN", "starting_structure": "a calculated one from the Alexandria database"}, "ground_state": {"method": "r²SCAN", "program": "dft", "energy_above_hull_meV_per_atom": 23, "magnetic_order": "none"}, "notes_on_the_results": {"notes": ["Where the asymmetry is near 1, Vzz's sign and axis say little."]}, "run_times": {"this_property": ["r²SCAN single point with electric field gradients (12 atoms, 216 k-points): 40 s on 4 vCPUs (Intel Xeon)."]}}